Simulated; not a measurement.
{"series": "XPS lines: one dangling bond's passivants (at H136, a dangling bond on Si, backed by three Si (a model of the Pb1 centre)) in a stack of SiO₂ on Si(001), by the passivant", "what_changes": "the passivant. The atom with the hole differs too, as each member says", "about": "These values are gathered from the members' own records, and the series may have further members that aren't given here. A pair of members is compared in the methods that have both. The methods disagree on it if two put it in opposite orders, each by more than any stated margin, and it's otherwise too close to tell if one is within that margin. Signs are counted likewise. A percentage is null where the mean size is within the margin. Agreement between methods doesn't show that they're right.", "quantities": [{"quantity": "the change that the defect makes in an atom's O 1s binding energy, in eV, with the defect in charge 0", "methods_and_checks": ["XPS binding energies by ΔSCF in VASP 6.6.1, with plane waves to 420 eV and PAW potentials, in the screened hybrid HSE06, the meta-GGA r²SCAN and the GGA PBEsol, each self-consistent. A binding energy is the total energy with one core electron taken from one atom, less the ground state's, with the atoms held. The valence electrons relax about the hole. The hole is spherical and has no spin, and the other core electrons are frozen, so there are no multiplets, spin–orbit splittings, satellites or widths. The structures were relaxed beforehand in our DFT code's HSE06. The runs have the one k-point (¼, ¼, ¼). The electron leaves the cell, and the hole's periodic images are removed by this study's own solution of Komsa and Pasquarello's model, with the layers' calculated optical permittivities. That leaves a lone hole at its nearest interface, with the thick layer on each side going on for ever, and with any layer of under 8.5 Å between them as it is. No layer has free carriers. The defect has the lowest form that a search found near its site, from starts that were built by rule or proposed by learned potentials. It's named as it was built, and its bonds show what it became. Only a few of the added and near atoms have a hole. Most near ones were picked for a bond to an added atom or for the largest change of their potential in our DFT code, so they aren't typical. Each charge has the spin that a search for lower electronic states found in our DFT code, and keeps it with the hole. Of the charges that stayed at the defect, those given are up to three that HSE06 has lowest as the Fermi level crosses the gap of Si, with the one at its top, and the neutral one of a bare O vacancy. None under −4 was tried, and those over +4 only for some impurities and added protons. The defect's own images are removed by that model too, with static permittivities, and its cell is lined up with the clean stack at the far atoms. Each binding energy is calculated as a difference from the same line in a gas, and put on an absolute scale by the measured O 1s at 539.9 eV in H₂O (as given in Huang, J. Chem. Theory Comput., 20, 7990, 2024). A shift uses no measured value. The valence edge of Si is its bulk's, at the layer's middle in the clean stack, in each functional's own bands, and a crystal's includes spin–orbit coupling. Its distance from this cell's last filled level is our DFT code's, with r²SCAN's for PBEsol. A measurement from the Fermi level is higher by that level's height over the edge. Against measurements, this study's HSE06 values (r²SCAN's at metals) were off on average by 0.32 eV (28.4%) in 55 shifts of atoms at interfaces or defects (with the right sign in 50 of the 51 of 0.3 eV or more), 0.33 eV (12.1%) in 16 shifts between layers (with the right sign in 16 of the 16 of 0.3 eV or more) and 0.42 eV (42% of a typical shift of 1 eV) in 38 lines counted from another element's or from a metal's Fermi level. Our marks are 25% with nine right signs in ten for each of the first two groups, and 0.5 eV for the third. By those, the first misses. Without GeO₂'s values, whose miss led us to change Ge's PAW file, the first group was 0.29 eV (26.6%) off, and the first misses. 49 more measured values have no calculated one. A measured peak's assignment to a bonding is itself often inferred, and some were measured on another shell, as Ga's and Ge's 3d. Of the shifts in the first two groups, O's 12 were 0.50 eV (32.1%) off. As a test of the frozen core, HSE06's shifts between gas molecules were set against all-electron ΔSCF in PySCF: O 1s was, on average over 15 shifts, 0.02 eV (1%) off. Each value is one atom's, in one small model, and atoms of one bonding differ by a few tenths of an eV in a glass. The core is frozen but for the hole."], "members": [{"member": "a dangling bond on Si, backed by three Si (a model of the Pb1 centre), with Al in place of the Si (built at H136 and Si7), 0.8 Å into the Si from interface 2: O191, 3.6 Å from the defect's centre, with bonds to two Si", "HSE06": 0.09, "r²SCAN": 0.07, "PBEsol": 0.06}, {"member": "a dangling bond on Si, backed by three Si (a model of the Pb1 centre), with As in place of the Si (built at H136 and Si7), 0.5 Å into the Si from interface 2: O135, 3.4 Å from the defect's centre, with bonds to two Si", "HSE06": 0.06, "r²SCAN": 0.07, "PBEsol": 0.05}, {"member": "a dangling bond on Si, backed by three Si (a model of the Pb1 centre), with B in place of the Si (built at H136 and Si7), 1.1 Å into the Si from interface 2: O134, 3.1 Å from the defect's centre, with bonds to two Si", "HSE06": -0.16, "r²SCAN": -0.18, "PBEsol": -0.19}, {"member": "a dangling bond on Si, backed by three Si (a model of the Pb1 centre), with Br (built at H136), at interface 2: O204, 3.8 Å from the defect's centre, with bonds to two Si", "HSE06": -0.15, "r²SCAN": -0.14, "PBEsol": -0.13}, {"member": "a dangling bond on Si, backed by three Si (a model of the Pb1 centre), with CH₃ (built at H136), 0.5 Å into the amorphous SiO₂ from interface 2: O215, 3.2 Å from the defect's centre, with bonds to two Si", "HSE06": -0.02, "r²SCAN": -0.02, "PBEsol": -0.01}, {"member": "a dangling bond on Si, backed by three Si (a model of the Pb1 centre), with Cl (built at H136), at interface 2: O215, 3.8 Å from the defect's centre, with bonds to two Si", "HSE06": -0.15, "r²SCAN": -0.14, "PBEsol": -0.14}, {"member": "a dangling bond on Si, backed by three Si (a model of the Pb1 centre), with F (built at H136), at interface 2: O215, 3.7 Å from the defect's centre, with bonds to two Si", "HSE06": -0.09, "r²SCAN": -0.08, "PBEsol": -0.08}, {"member": "a dangling bond on Si, backed by three Si (a model of the Pb1 centre), with N in place of the Si (built at H136 and Si7), 1.2 Å into the Si from interface 2: O209, 3.9 Å from the defect's centre, with bonds to two Si", "HSE06": -0.05, "r²SCAN": -0.05, "PBEsol": -0.05}, {"member": "a dangling bond on Si, backed by three Si (a model of the Pb1 centre), with NH₂ (built at H136), 0.6 Å into the amorphous SiO₂ from interface 2: O215, 3.1 Å from the defect's centre, with bonds to two Si", "HSE06": 0.09, "r²SCAN": 0.1, "PBEsol": 0.1}, {"member": "a dangling bond on Si, backed by three Si (a model of the Pb1 centre), with O (built at H136), 0.6 Å into the Si from interface 2: O134, 3.5 Å from the defect's centre, with bonds to two Si", "note": "With the defect in charge 0, the defect has rebonded, and left the site at which it was built.", "HSE06": -0.03, "r²SCAN": -0.03, "PBEsol": -0.03}, {"member": "a dangling bond on Si, backed by three Si (a model of the Pb1 centre), with OH (built at H136), 0.5 Å into the amorphous SiO₂ from interface 2: O191, 2.7 Å from the defect's centre, with bonds to two Si", "HSE06": 0.29, "r²SCAN": 0.29, "PBEsol": 0.3}, {"member": "a dangling bond on Si, backed by three Si (a model of the Pb1 centre), with P in place of the Si (built at H136 and Si7), 0.6 Å into the Si from interface 2: O135, 3.3 Å from the defect's centre, with bonds to two Si", "HSE06": 0.06, "r²SCAN": 0.07, "PBEsol": 0.06}, {"member": "a dangling bond on Si, backed by three Si (a model of the Pb1 centre), with S (built at H136), 0.3 Å into the Si from interface 2: O257, 3.9 Å from the defect's centre, with bonds to two Si", "HSE06": -0.08, "r²SCAN": -0.08, "PBEsol": -0.07}, {"member": "a dangling bond on Si, backed by three Si (a model of the Pb1 centre), with SH (built at H136), 0.4 Å into the amorphous SiO₂ from interface 2: O215, 3.3 Å from the defect's centre, with bonds to two Si", "HSE06": -0.01, "r²SCAN": 0.0, "PBEsol": 0.01}, {"member": "a dangling bond on Si, backed by three Si (a model of the Pb1 centre), with Sb in place of the Si (built at H136 and Si7), 0.3 Å into the Si from interface 2: O135, 3.6 Å from the defect's centre, with bonds to two Si", "HSE06": 0.04, "r²SCAN": 0.05, "PBEsol": 0.04}], "agreement": {"margin": 0.1, "all methods": {"on_each_member's_sign": {"agree": 4, "disagree": 0, "too_close_to_tell": 11}, "on_each_pair's_order": {"agree": 53, "disagree": 0, "too_close_to_tell": 52}}, "r²SCAN against HSE06": {"on_each_member's_sign": {"agree": 4, "disagree": 0, "too_close_to_tell": 11}, "on_each_pair's_order": {"agree": 55, "disagree": 0, "too_close_to_tell": 50}, "mean_difference": 0.00267, "mean_absolute_difference_as_percent_of_the_mean_size": null, "mean_absolute_difference_in_changes_between_members_as_percent_of_their_mean_size": 7.7}, "PBEsol against HSE06": {"on_each_member's_sign": {"agree": 4, "disagree": 0, "too_close_to_tell": 11}, "on_each_pair's_order": {"agree": 53, "disagree": 0, "too_close_to_tell": 52}, "mean_difference": 0.002, "mean_absolute_difference_as_percent_of_the_mean_size": null, "mean_absolute_difference_in_changes_between_members_as_percent_of_their_mean_size": 12.1}}}, {"quantity": "the change that the defect makes in an atom's Si 2p binding energy, in eV, with the defect in charge 0", "methods_and_checks": ["XPS binding energies by ΔSCF in VASP 6.6.1, with plane waves to 420 eV and PAW potentials, in the screened hybrid HSE06, the meta-GGA r²SCAN and the GGA PBEsol, each self-consistent. A binding energy is the total energy with one core electron taken from one atom, less the ground state's, with the atoms held. The valence electrons relax about the hole. The hole is spherical and has no spin, and the other core electrons are frozen, so there are no multiplets, spin–orbit splittings, satellites or widths. The structures were relaxed beforehand in our DFT code's HSE06. The runs have the one k-point (¼, ¼, ¼). The electron leaves the cell, and the hole's periodic images are removed by this study's own solution of Komsa and Pasquarello's model, with the layers' calculated optical permittivities. That leaves a lone hole at its nearest interface, with the thick layer on each side going on for ever, and with any layer of under 8.5 Å between them as it is. No layer has free carriers. The defect has the lowest form that a search found near its site, from starts that were built by rule or proposed by learned potentials. It's named as it was built, and its bonds show what it became. Only a few of the added and near atoms have a hole. Most near ones were picked for a bond to an added atom or for the largest change of their potential in our DFT code, so they aren't typical. Each charge has the spin that a search for lower electronic states found in our DFT code, and keeps it with the hole. Of the charges that stayed at the defect, those given are up to three that HSE06 has lowest as the Fermi level crosses the gap of Si, with the one at its top, and the neutral one of a bare O vacancy. None under −4 was tried, and those over +4 only for some impurities and added protons. The defect's own images are removed by that model too, with static permittivities, and its cell is lined up with the clean stack at the far atoms. Each binding energy is calculated as a difference from the same line in a gas, and put on an absolute scale by the measured Si 2p at 107.3 eV in SiH₄ (as given in Ozaki, arXiv:1607.05544, 2016). A shift uses no measured value. The valence edge of Si is its bulk's, at the layer's middle in the clean stack, in each functional's own bands, and a crystal's includes spin–orbit coupling. Its distance from this cell's last filled level is our DFT code's, with r²SCAN's for PBEsol. A measurement from the Fermi level is higher by that level's height over the edge. Against measurements, this study's HSE06 values (r²SCAN's at metals) were off on average by 0.32 eV (28.4%) in 55 shifts of atoms at interfaces or defects (with the right sign in 50 of the 51 of 0.3 eV or more), 0.33 eV (12.1%) in 16 shifts between layers (with the right sign in 16 of the 16 of 0.3 eV or more) and 0.42 eV (42% of a typical shift of 1 eV) in 38 lines counted from another element's or from a metal's Fermi level. Our marks are 25% with nine right signs in ten for each of the first two groups, and 0.5 eV for the third. By those, the first misses. Without GeO₂'s values, whose miss led us to change Ge's PAW file, the first group was 0.29 eV (26.6%) off, and the first misses. 49 more measured values have no calculated one. A measured peak's assignment to a bonding is itself often inferred, and some were measured on another shell, as Ga's and Ge's 3d. Of the shifts in the first two groups, Si's 36 were 0.20 eV (10.8%) off. As a test of the frozen core, HSE06's shifts between gas molecules were set against all-electron ΔSCF in PySCF: Si 2p was, on average over 5 shifts, 0.26 eV (12%) too large. Each value is one atom's, in one small model, and atoms of one bonding differ by a few tenths of an eV in a glass. The core is frozen but for the hole."], "members": [{"member": "a dangling bond on Si, backed by three Si (a model of the Pb1 centre), with Al in place of the Si (built at H136 and Si7), 0.8 Å into the Si from interface 2: Si16, bonded to the added Al, with bonds to three Si and one Al", "HSE06": -0.34, "r²SCAN": -0.33, "PBEsol": -0.31}, {"member": "a dangling bond on Si, backed by three Si (a model of the Pb1 centre), with As in place of the Si (built at H136 and Si7), 0.5 Å into the Si from interface 2: Si17, bonded to the added As, with bonds to three Si and one As", "HSE06": 0.27, "r²SCAN": 0.27, "PBEsol": 0.24}, {"member": "a dangling bond on Si, backed by three Si (a model of the Pb1 centre), with B in place of the Si (built at H136 and Si7), 1.1 Å into the Si from interface 2: Si8, bonded to the added B, with bonds to three O and one B", "HSE06": -0.08, "r²SCAN": -0.12, "PBEsol": -0.17}, {"member": "a dangling bond on Si, backed by three Si (a model of the Pb1 centre), with Br (built at H136), at interface 2: Si7, bonded to the added Br, with bonds to three Si and one Br", "HSE06": 0.6, "r²SCAN": 0.57, "PBEsol": 0.55}, {"member": "a dangling bond on Si, backed by three Si (a model of the Pb1 centre), with CH₃ (built at H136), 0.5 Å into the amorphous SiO₂ from interface 2: Si7, bonded to the added C, with bonds to three Si and one C", "HSE06": -0.15, "r²SCAN": -0.15, "PBEsol": -0.12}, {"member": "a dangling bond on Si, backed by three Si (a model of the Pb1 centre), with Cl (built at H136), at interface 2: Si7, bonded to the added Cl, with bonds to three Si and one Cl", "HSE06": 0.7, "r²SCAN": 0.68, "PBEsol": 0.64}, {"member": "a dangling bond on Si, backed by three Si (a model of the Pb1 centre), with F (built at H136), at interface 2: Si7, bonded to the added F, with bonds to three Si and one F", "HSE06": 1.03, "r²SCAN": 1.01, "PBEsol": 0.93}, {"member": "a dangling bond on Si, backed by three Si (a model of the Pb1 centre), with N in place of the Si (built at H136 and Si7), 1.2 Å into the Si from interface 2: Si17, bonded to the added N, with bonds to three Si and one N", "HSE06": 0.99, "r²SCAN": 0.96, "PBEsol": 0.86}, {"member": "a dangling bond on Si, backed by three Si (a model of the Pb1 centre), with NH₂ (built at H136), 0.6 Å into the amorphous SiO₂ from interface 2: Si7, bonded to the added N, with bonds to three Si and one N", "HSE06": 0.24, "r²SCAN": 0.24, "PBEsol": 0.22}, {"member": "a dangling bond on Si, backed by three Si (a model of the Pb1 centre), with OH (built at H136), 0.5 Å into the amorphous SiO₂ from interface 2: Si7, bonded to the added O, with bonds to three Si and one O", "HSE06": 0.63, "r²SCAN": 0.62, "PBEsol": 0.58}, {"member": "a dangling bond on Si, backed by three Si (a model of the Pb1 centre), with P in place of the Si (built at H136 and Si7), 0.6 Å into the Si from interface 2: Si17, bonded to the added P, with bonds to three Si and one P", "HSE06": 0.38, "r²SCAN": 0.37, "PBEsol": 0.33}, {"member": "a dangling bond on Si, backed by three Si (a model of the Pb1 centre), with SH (built at H136), 0.4 Å into the amorphous SiO₂ from interface 2: Si7, bonded to the added S, with bonds to three Si and one S", "HSE06": 0.27, "r²SCAN": 0.25, "PBEsol": 0.25}, {"member": "a dangling bond on Si, backed by three Si (a model of the Pb1 centre), with Sb in place of the Si (built at H136 and Si7), 0.3 Å into the Si from interface 2: Si8, bonded to the added Sb, with bonds to three O and one Sb", "HSE06": 0.0, "r²SCAN": 0.0, "PBEsol": 0.0}], "agreement": {"margin": 0.1, "all methods": {"on_each_member's_sign": {"agree": 11, "disagree": 0, "too_close_to_tell": 2}, "on_each_pair's_order": {"agree": 67, "disagree": 0, "too_close_to_tell": 11}}, "r²SCAN against HSE06": {"on_each_member's_sign": {"agree": 11, "disagree": 0, "too_close_to_tell": 2}, "on_each_pair's_order": {"agree": 68, "disagree": 0, "too_close_to_tell": 10}, "mean_difference": -0.0131, "mean_absolute_difference_as_percent_of_the_mean_size": 3.3, "mean_absolute_difference_in_changes_between_members_as_percent_of_their_mean_size": 3.4}, "PBEsol against HSE06": {"on_each_member's_sign": {"agree": 11, "disagree": 0, "too_close_to_tell": 2}, "on_each_pair's_order": {"agree": 67, "disagree": 0, "too_close_to_tell": 11}, "mean_difference": -0.0415, "mean_absolute_difference_as_percent_of_the_mean_size": 11.6, "mean_absolute_difference_in_changes_between_members_as_percent_of_their_mean_size": 11.0}}}, {"quantity": "the change that the defect makes in an atom's O 1s binding energy, in eV, with the defect in charge −1", "methods_and_checks": ["XPS binding energies by ΔSCF in VASP 6.6.1, with plane waves to 420 eV and PAW potentials, in the screened hybrid HSE06, the meta-GGA r²SCAN and the GGA PBEsol, each self-consistent. A binding energy is the total energy with one core electron taken from one atom, less the ground state's, with the atoms held. The valence electrons relax about the hole. The hole is spherical and has no spin, and the other core electrons are frozen, so there are no multiplets, spin–orbit splittings, satellites or widths. The structures were relaxed beforehand in our DFT code's HSE06. The runs have the one k-point (¼, ¼, ¼). The electron leaves the cell, and the hole's periodic images are removed by this study's own solution of Komsa and Pasquarello's model, with the layers' calculated optical permittivities. That leaves a lone hole at its nearest interface, with the thick layer on each side going on for ever, and with any layer of under 8.5 Å between them as it is. No layer has free carriers. The defect has the lowest form that a search found near its site, from starts that were built by rule or proposed by learned potentials. It's named as it was built, and its bonds show what it became. Only a few of the added and near atoms have a hole. Most near ones were picked for a bond to an added atom or for the largest change of their potential in our DFT code, so they aren't typical. Each charge has the spin that a search for lower electronic states found in our DFT code, and keeps it with the hole. Of the charges that stayed at the defect, those given are up to three that HSE06 has lowest as the Fermi level crosses the gap of Si, with the one at its top, and the neutral one of a bare O vacancy. None under −4 was tried, and those over +4 only for some impurities and added protons. The defect's own images are removed by that model too, with static permittivities, and its cell is lined up with the clean stack at the far atoms. Each binding energy is calculated as a difference from the same line in a gas, and put on an absolute scale by the measured O 1s at 539.9 eV in H₂O (as given in Huang, J. Chem. Theory Comput., 20, 7990, 2024). A shift uses no measured value. The valence edge of Si is its bulk's, at the layer's middle in the clean stack, in each functional's own bands, and a crystal's includes spin–orbit coupling. Its distance from this cell's last filled level is our DFT code's, with r²SCAN's for PBEsol. A measurement from the Fermi level is higher by that level's height over the edge. Against measurements, this study's HSE06 values (r²SCAN's at metals) were off on average by 0.32 eV (28.4%) in 55 shifts of atoms at interfaces or defects (with the right sign in 50 of the 51 of 0.3 eV or more), 0.33 eV (12.1%) in 16 shifts between layers (with the right sign in 16 of the 16 of 0.3 eV or more) and 0.42 eV (42% of a typical shift of 1 eV) in 38 lines counted from another element's or from a metal's Fermi level. Our marks are 25% with nine right signs in ten for each of the first two groups, and 0.5 eV for the third. By those, the first misses. Without GeO₂'s values, whose miss led us to change Ge's PAW file, the first group was 0.29 eV (26.6%) off, and the first misses. 49 more measured values have no calculated one. A measured peak's assignment to a bonding is itself often inferred, and some were measured on another shell, as Ga's and Ge's 3d. Of the shifts in the first two groups, O's 12 were 0.50 eV (32.1%) off. As a test of the frozen core, HSE06's shifts between gas molecules were set against all-electron ΔSCF in PySCF: O 1s was, on average over 15 shifts, 0.02 eV (1%) off. Each value is one atom's, in one small model, and atoms of one bonding differ by a few tenths of an eV in a glass. The core is frozen but for the hole."], "members": [{"member": "a dangling bond on Si, backed by three Si (a model of the Pb1 centre), with B in place of the Si (built at H136 and Si7), 1.0 Å into the Si from interface 2: O134, 3.1 Å from the defect's centre, with bonds to two Si", "HSE06": -0.82, "r²SCAN": -0.8, "PBEsol": -0.71}, {"member": "a dangling bond on Si, backed by three Si (a model of the Pb1 centre), with S (built at H136), at interface 2: O257, 3.8 Å from the defect's centre, with bonds to two Si", "HSE06": -0.54, "r²SCAN": -0.51, "PBEsol": -0.46}], "agreement": {"margin": 0.1, "all methods": {"on_each_member's_sign": {"agree": 2, "disagree": 0}, "on_each_pair's_order": {"agree": 1, "disagree": 0}}, "r²SCAN against HSE06": {"on_each_member's_sign": {"agree": 2, "disagree": 0}, "on_each_pair's_order": {"agree": 1, "disagree": 0}, "mean_difference": 0.025, "mean_absolute_difference_as_percent_of_the_mean_size": 3.7, "mean_absolute_difference_in_changes_between_members_as_percent_of_their_mean_size": 3.6}, "PBEsol against HSE06": {"on_each_member's_sign": {"agree": 2, "disagree": 0}, "on_each_pair's_order": {"agree": 1, "disagree": 0}, "mean_difference": 0.095, "mean_absolute_difference_as_percent_of_the_mean_size": 14.0, "mean_absolute_difference_in_changes_between_members_as_percent_of_their_mean_size": 10.7}}}, {"quantity": "the change that the defect makes in an atom's Si 2p binding energy, in eV, with the defect in charge −1", "methods_and_checks": ["XPS binding energies by ΔSCF in VASP 6.6.1, with plane waves to 420 eV and PAW potentials, in the screened hybrid HSE06, the meta-GGA r²SCAN and the GGA PBEsol, each self-consistent. A binding energy is the total energy with one core electron taken from one atom, less the ground state's, with the atoms held. The valence electrons relax about the hole. The hole is spherical and has no spin, and the other core electrons are frozen, so there are no multiplets, spin–orbit splittings, satellites or widths. The structures were relaxed beforehand in our DFT code's HSE06. The runs have the one k-point (¼, ¼, ¼). The electron leaves the cell, and the hole's periodic images are removed by this study's own solution of Komsa and Pasquarello's model, with the layers' calculated optical permittivities. That leaves a lone hole at its nearest interface, with the thick layer on each side going on for ever, and with any layer of under 8.5 Å between them as it is. No layer has free carriers. The defect has the lowest form that a search found near its site, from starts that were built by rule or proposed by learned potentials. It's named as it was built, and its bonds show what it became. Only a few of the added and near atoms have a hole. Most near ones were picked for a bond to an added atom or for the largest change of their potential in our DFT code, so they aren't typical. Each charge has the spin that a search for lower electronic states found in our DFT code, and keeps it with the hole. Of the charges that stayed at the defect, those given are up to three that HSE06 has lowest as the Fermi level crosses the gap of Si, with the one at its top, and the neutral one of a bare O vacancy. None under −4 was tried, and those over +4 only for some impurities and added protons. The defect's own images are removed by that model too, with static permittivities, and its cell is lined up with the clean stack at the far atoms. Each binding energy is calculated as a difference from the same line in a gas, and put on an absolute scale by the measured Si 2p at 107.3 eV in SiH₄ (as given in Ozaki, arXiv:1607.05544, 2016). A shift uses no measured value. The valence edge of Si is its bulk's, at the layer's middle in the clean stack, in each functional's own bands, and a crystal's includes spin–orbit coupling. Its distance from this cell's last filled level is our DFT code's, with r²SCAN's for PBEsol. A measurement from the Fermi level is higher by that level's height over the edge. Against measurements, this study's HSE06 values (r²SCAN's at metals) were off on average by 0.32 eV (28.4%) in 55 shifts of atoms at interfaces or defects (with the right sign in 50 of the 51 of 0.3 eV or more), 0.33 eV (12.1%) in 16 shifts between layers (with the right sign in 16 of the 16 of 0.3 eV or more) and 0.42 eV (42% of a typical shift of 1 eV) in 38 lines counted from another element's or from a metal's Fermi level. Our marks are 25% with nine right signs in ten for each of the first two groups, and 0.5 eV for the third. By those, the first misses. Without GeO₂'s values, whose miss led us to change Ge's PAW file, the first group was 0.29 eV (26.6%) off, and the first misses. 49 more measured values have no calculated one. A measured peak's assignment to a bonding is itself often inferred, and some were measured on another shell, as Ga's and Ge's 3d. Of the shifts in the first two groups, Si's 36 were 0.20 eV (10.8%) off. As a test of the frozen core, HSE06's shifts between gas molecules were set against all-electron ΔSCF in PySCF: Si 2p was, on average over 5 shifts, 0.26 eV (12%) too large. Each value is one atom's, in one small model, and atoms of one bonding differ by a few tenths of an eV in a glass. The core is frozen but for the hole."], "members": [{"member": "a dangling bond on Si, backed by three Si (a model of the Pb1 centre), with B in place of the Si (built at H136 and Si7), 1.0 Å into the Si from interface 2: Si8, bonded to the added B, with bonds to three O and one B", "HSE06": -0.93, "r²SCAN": -0.91, "PBEsol": -0.8}, {"member": "a dangling bond on Si, backed by three Si (a model of the Pb1 centre), with S (built at H136), at interface 2: Si7, bonded to the added S, with bonds to three Si and one S", "HSE06": -0.69, "r²SCAN": -0.66, "PBEsol": -0.57}], "agreement": {"margin": 0.1, "all methods": {"on_each_member's_sign": {"agree": 2, "disagree": 0}, "on_each_pair's_order": {"agree": 1, "disagree": 0}}, "r²SCAN against HSE06": {"on_each_member's_sign": {"agree": 2, "disagree": 0}, "on_each_pair's_order": {"agree": 1, "disagree": 0}, "mean_difference": 0.025, "mean_absolute_difference_as_percent_of_the_mean_size": 3.1, "mean_absolute_difference_in_changes_between_members_as_percent_of_their_mean_size": 4.2}, "PBEsol against HSE06": {"on_each_member's_sign": {"agree": 2, "disagree": 0}, "on_each_pair's_order": {"agree": 1, "disagree": 0}, "mean_difference": 0.125, "mean_absolute_difference_as_percent_of_the_mean_size": 15.4, "mean_absolute_difference_in_changes_between_members_as_percent_of_their_mean_size": 4.2}}}, {"quantity": "the added atom's N 1s binding energy from the valence edge of Si, in eV, with the defect in charge 0", "methods_and_checks": ["XPS binding energies by ΔSCF in VASP 6.6.1, with plane waves to 420 eV and PAW potentials, in the screened hybrid HSE06, the meta-GGA r²SCAN and the GGA PBEsol, each self-consistent. A binding energy is the total energy with one core electron taken from one atom, less the ground state's, with the atoms held. The valence electrons relax about the hole. The hole is spherical and has no spin, and the other core electrons are frozen, so there are no multiplets, spin–orbit splittings, satellites or widths. The structures were relaxed beforehand in our DFT code's HSE06. The runs have the one k-point (¼, ¼, ¼). The electron leaves the cell, and the hole's periodic images are removed by this study's own solution of Komsa and Pasquarello's model, with the layers' calculated optical permittivities. That leaves a lone hole at its nearest interface, with the thick layer on each side going on for ever, and with any layer of under 8.5 Å between them as it is. No layer has free carriers. The defect has the lowest form that a search found near its site, from starts that were built by rule or proposed by learned potentials. It's named as it was built, and its bonds show what it became. Only a few of the added and near atoms have a hole. Most near ones were picked for a bond to an added atom or for the largest change of their potential in our DFT code, so they aren't typical. Each charge has the spin that a search for lower electronic states found in our DFT code, and keeps it with the hole. Of the charges that stayed at the defect, those given are up to three that HSE06 has lowest as the Fermi level crosses the gap of Si, with the one at its top, and the neutral one of a bare O vacancy. None under −4 was tried, and those over +4 only for some impurities and added protons. The defect's own images are removed by that model too, with static permittivities, and its cell is lined up with the clean stack at the far atoms. Each binding energy is calculated as a difference from the same line in a gas, and put on an absolute scale by the measured N 1s at 405.56 eV in NH₃ (as given in Huang, J. Chem. Theory Comput., 20, 7990, 2024). A shift uses no measured value. The valence edge of Si is its bulk's, at the layer's middle in the clean stack, in each functional's own bands, and a crystal's includes spin–orbit coupling. Its distance from this cell's last filled level is our DFT code's, with r²SCAN's for PBEsol. A measurement from the Fermi level is higher by that level's height over the edge. Against measurements, this study's HSE06 values (r²SCAN's at metals) were off on average by 0.32 eV (28.4%) in 55 shifts of atoms at interfaces or defects (with the right sign in 50 of the 51 of 0.3 eV or more), 0.33 eV (12.1%) in 16 shifts between layers (with the right sign in 16 of the 16 of 0.3 eV or more) and 0.42 eV (42% of a typical shift of 1 eV) in 38 lines counted from another element's or from a metal's Fermi level. Our marks are 25% with nine right signs in ten for each of the first two groups, and 0.5 eV for the third. By those, the first misses. Without GeO₂'s values, whose miss led us to change Ge's PAW file, the first group was 0.29 eV (26.6%) off, and the first misses. 49 more measured values have no calculated one. A measured peak's assignment to a bonding is itself often inferred, and some were measured on another shell, as Ga's and Ge's 3d. As a test of the frozen core, HSE06's shifts between gas molecules were set against all-electron ΔSCF in PySCF: N 1s was, on average over 5 shifts, 0.07 eV (2%) off. Each value is one atom's, in one small model, and atoms of one bonding differ by a few tenths of an eV in a glass. The core is frozen but for the hole."], "members": [{"member": "a dangling bond on Si, backed by three Si (a model of the Pb1 centre), with N in place of the Si (built at H136 and Si7), 1.2 Å into the Si from interface 2: N259, added, with bonds to three Si", "HSE06": 397.32, "r²SCAN": 397.5, "PBEsol": 397.75}, {"member": "a dangling bond on Si, backed by three Si (a model of the Pb1 centre), with NH₂ (built at H136), 0.6 Å into the amorphous SiO₂ from interface 2: N259, added, with bonds to two H and one Si", "HSE06": 397.41, "r²SCAN": 397.69, "PBEsol": 397.85}], "agreement": {"margin": 0.1, "all methods": {"on_each_member's_sign": {"agree": 2, "disagree": 0}, "on_each_pair's_order": {"agree": 0, "disagree": 0, "too_close_to_tell": 1}}, "r²SCAN against HSE06": {"on_each_member's_sign": {"agree": 2, "disagree": 0}, "on_each_pair's_order": {"agree": 0, "disagree": 0, "too_close_to_tell": 1}, "mean_difference": 0.23, "mean_absolute_difference_as_percent_of_the_mean_size": 0.1, "mean_absolute_difference_in_changes_between_members_as_percent_of_their_mean_size": null}, "PBEsol against HSE06": {"on_each_member's_sign": {"agree": 2, "disagree": 0}, "on_each_pair's_order": {"agree": 0, "disagree": 0, "too_close_to_tell": 1}, "mean_difference": 0.435, "mean_absolute_difference_as_percent_of_the_mean_size": 0.1, "mean_absolute_difference_in_changes_between_members_as_percent_of_their_mean_size": null}}}, {"quantity": "the added atom's O 1s binding energy from the valence edge of Si, in eV, with the defect in charge 0", "methods_and_checks": ["XPS binding energies by ΔSCF in VASP 6.6.1, with plane waves to 420 eV and PAW potentials, in the screened hybrid HSE06, the meta-GGA r²SCAN and the GGA PBEsol, each self-consistent. A binding energy is the total energy with one core electron taken from one atom, less the ground state's, with the atoms held. The valence electrons relax about the hole. The hole is spherical and has no spin, and the other core electrons are frozen, so there are no multiplets, spin–orbit splittings, satellites or widths. The structures were relaxed beforehand in our DFT code's HSE06. The runs have the one k-point (¼, ¼, ¼). The electron leaves the cell, and the hole's periodic images are removed by this study's own solution of Komsa and Pasquarello's model, with the layers' calculated optical permittivities. That leaves a lone hole at its nearest interface, with the thick layer on each side going on for ever, and with any layer of under 8.5 Å between them as it is. No layer has free carriers. The defect has the lowest form that a search found near its site, from starts that were built by rule or proposed by learned potentials. It's named as it was built, and its bonds show what it became. Only a few of the added and near atoms have a hole. Most near ones were picked for a bond to an added atom or for the largest change of their potential in our DFT code, so they aren't typical. Each charge has the spin that a search for lower electronic states found in our DFT code, and keeps it with the hole. Of the charges that stayed at the defect, those given are up to three that HSE06 has lowest as the Fermi level crosses the gap of Si, with the one at its top, and the neutral one of a bare O vacancy. None under −4 was tried, and those over +4 only for some impurities and added protons. The defect's own images are removed by that model too, with static permittivities, and its cell is lined up with the clean stack at the far atoms. Each binding energy is calculated as a difference from the same line in a gas, and put on an absolute scale by the measured O 1s at 539.9 eV in H₂O (as given in Huang, J. Chem. Theory Comput., 20, 7990, 2024). A shift uses no measured value. The valence edge of Si is its bulk's, at the layer's middle in the clean stack, in each functional's own bands, and a crystal's includes spin–orbit coupling. Its distance from this cell's last filled level is our DFT code's, with r²SCAN's for PBEsol. A measurement from the Fermi level is higher by that level's height over the edge. Against measurements, this study's HSE06 values (r²SCAN's at metals) were off on average by 0.32 eV (28.4%) in 55 shifts of atoms at interfaces or defects (with the right sign in 50 of the 51 of 0.3 eV or more), 0.33 eV (12.1%) in 16 shifts between layers (with the right sign in 16 of the 16 of 0.3 eV or more) and 0.42 eV (42% of a typical shift of 1 eV) in 38 lines counted from another element's or from a metal's Fermi level. Our marks are 25% with nine right signs in ten for each of the first two groups, and 0.5 eV for the third. By those, the first misses. Without GeO₂'s values, whose miss led us to change Ge's PAW file, the first group was 0.29 eV (26.6%) off, and the first misses. 49 more measured values have no calculated one. A measured peak's assignment to a bonding is itself often inferred, and some were measured on another shell, as Ga's and Ge's 3d. Of the shifts in the first two groups, O's 12 were 0.50 eV (32.1%) off. As a test of the frozen core, HSE06's shifts between gas molecules were set against all-electron ΔSCF in PySCF: O 1s was, on average over 15 shifts, 0.02 eV (1%) off. Each value is one atom's, in one small model, and atoms of one bonding differ by a few tenths of an eV in a glass. The core is frozen but for the hole."], "members": [{"member": "a dangling bond on Si, backed by three Si (a model of the Pb1 centre), with O (built at H136), 0.6 Å into the Si from interface 2: O259, added, with bonds to two Si", "note": "With the defect in charge 0, the defect has rebonded, and left the site at which it was built.", "HSE06": 530.68, "r²SCAN": 531.01, "PBEsol": 531.21}, {"member": "a dangling bond on Si, backed by three Si (a model of the Pb1 centre), with OH (built at H136), 0.5 Å into the amorphous SiO₂ from interface 2: O259, added, with bonds to one H and one Si", "HSE06": 531.16, "r²SCAN": 531.48, "PBEsol": 531.6}], "agreement": {"margin": 0.1, "all methods": {"on_each_member's_sign": {"agree": 2, "disagree": 0}, "on_each_pair's_order": {"agree": 1, "disagree": 0}}, "r²SCAN against HSE06": {"on_each_member's_sign": {"agree": 2, "disagree": 0}, "on_each_pair's_order": {"agree": 1, "disagree": 0}, "mean_difference": 0.325, "mean_absolute_difference_as_percent_of_the_mean_size": 0.1, "mean_absolute_difference_in_changes_between_members_as_percent_of_their_mean_size": 2.1}, "PBEsol against HSE06": {"on_each_member's_sign": {"agree": 2, "disagree": 0}, "on_each_pair's_order": {"agree": 1, "disagree": 0}, "mean_difference": 0.485, "mean_absolute_difference_as_percent_of_the_mean_size": 0.1, "mean_absolute_difference_in_changes_between_members_as_percent_of_their_mean_size": 18.8}}}, {"quantity": "the change that the defect makes in an atom's O 1s binding energy, in eV, with the defect in charge +1", "methods_and_checks": ["XPS binding energies by ΔSCF in VASP 6.6.1, with plane waves to 420 eV and PAW potentials, in the screened hybrid HSE06, the meta-GGA r²SCAN and the GGA PBEsol, each self-consistent. A binding energy is the total energy with one core electron taken from one atom, less the ground state's, with the atoms held. The valence electrons relax about the hole. The hole is spherical and has no spin, and the other core electrons are frozen, so there are no multiplets, spin–orbit splittings, satellites or widths. The structures were relaxed beforehand in our DFT code's HSE06. The runs have the one k-point (¼, ¼, ¼). The electron leaves the cell, and the hole's periodic images are removed by this study's own solution of Komsa and Pasquarello's model, with the layers' calculated optical permittivities. That leaves a lone hole at its nearest interface, with the thick layer on each side going on for ever, and with any layer of under 8.5 Å between them as it is. No layer has free carriers. The defect has the lowest form that a search found near its site, from starts that were built by rule or proposed by learned potentials. It's named as it was built, and its bonds show what it became. Only a few of the added and near atoms have a hole. Most near ones were picked for a bond to an added atom or for the largest change of their potential in our DFT code, so they aren't typical. Each charge has the spin that a search for lower electronic states found in our DFT code, and keeps it with the hole. Of the charges that stayed at the defect, those given are up to three that HSE06 has lowest as the Fermi level crosses the gap of Si, with the one at its top, and the neutral one of a bare O vacancy. None under −4 was tried, and those over +4 only for some impurities and added protons. The defect's own images are removed by that model too, with static permittivities, and its cell is lined up with the clean stack at the far atoms. Each binding energy is calculated as a difference from the same line in a gas, and put on an absolute scale by the measured O 1s at 539.9 eV in H₂O (as given in Huang, J. Chem. Theory Comput., 20, 7990, 2024). A shift uses no measured value. The valence edge of Si is its bulk's, at the layer's middle in the clean stack, in each functional's own bands, and a crystal's includes spin–orbit coupling. Its distance from this cell's last filled level is our DFT code's, with r²SCAN's for PBEsol. A measurement from the Fermi level is higher by that level's height over the edge. Against measurements, this study's HSE06 values (r²SCAN's at metals) were off on average by 0.32 eV (28.4%) in 55 shifts of atoms at interfaces or defects (with the right sign in 50 of the 51 of 0.3 eV or more), 0.33 eV (12.1%) in 16 shifts between layers (with the right sign in 16 of the 16 of 0.3 eV or more) and 0.42 eV (42% of a typical shift of 1 eV) in 38 lines counted from another element's or from a metal's Fermi level. Our marks are 25% with nine right signs in ten for each of the first two groups, and 0.5 eV for the third. By those, the first misses. Without GeO₂'s values, whose miss led us to change Ge's PAW file, the first group was 0.29 eV (26.6%) off, and the first misses. 49 more measured values have no calculated one. A measured peak's assignment to a bonding is itself often inferred, and some were measured on another shell, as Ga's and Ge's 3d. Of the shifts in the first two groups, O's 12 were 0.50 eV (32.1%) off. As a test of the frozen core, HSE06's shifts between gas molecules were set against all-electron ΔSCF in PySCF: O 1s was, on average over 15 shifts, 0.02 eV (1%) off. Each value is one atom's, in one small model, and atoms of one bonding differ by a few tenths of an eV in a glass. The core is frozen but for the hole."], "members": [{"member": "a dangling bond on Si, backed by three Si (a model of the Pb1 centre), with O (built at H136), 0.8 Å into the Si from interface 2: O134, 3.1 Å from the defect's centre, with bonds to two Si", "note": "With the defect in charge +1, the defect has rebonded, and left the site at which it was built.", "HSE06": 0.63, "r²SCAN": 0.61, "PBEsol": 0.54}, {"member": "a dangling bond on Si, backed by three Si (a model of the Pb1 centre), with S (built at H136), at interface 2: O257, 3.7 Å from the defect's centre, with bonds to two Si", "HSE06": 0.47, "r²SCAN": 0.33, "PBEsol": 0.27}], "agreement": {"margin": 0.1, "all methods": {"on_each_member's_sign": {"agree": 2, "disagree": 0}, "on_each_pair's_order": {"agree": 1, "disagree": 0}}, "r²SCAN against HSE06": {"on_each_member's_sign": {"agree": 2, "disagree": 0}, "on_each_pair's_order": {"agree": 1, "disagree": 0}, "mean_difference": -0.08, "mean_absolute_difference_as_percent_of_the_mean_size": 14.5, "mean_absolute_difference_in_changes_between_members_as_percent_of_their_mean_size": 75.0}, "PBEsol against HSE06": {"on_each_member's_sign": {"agree": 2, "disagree": 0}, "on_each_pair's_order": {"agree": 1, "disagree": 0}, "mean_difference": -0.145, "mean_absolute_difference_as_percent_of_the_mean_size": 26.4, "mean_absolute_difference_in_changes_between_members_as_percent_of_their_mean_size": 68.7}}}]}